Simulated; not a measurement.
{"formula": "Ba2Lu2O5", "space_group": "Ima2", "property": "Raman spectrum", "method": {"name": "harmonic modes at Γ, from force constants, Born charges and Raman tensors by perturbation theory in r²SCAN, with Placzek's formula for a powder's areas at 532 nm and 300 K, off resonance", "program": "The DFT code, with our own scripts for the modes, their symmetries and their areas", "known_error": "In our tests on 40 insulators, half of 110 measured Raman lines were met within 1.4%, and nine in ten within 7%; the line of largest area was the one that is measured strongest in 8 of 10 crystals (whose spectra we took from memory), and no efficiency was set against a measured one."}, "notes": ["Strongest means of largest area. Widths aren't calculated, and a narrow line may stand taller.", "Only a few kinds of bond are examined in naming a mode's motion, so it may also stretch others.", "Polar modes are given at their transverse frequencies, with only the Raman area that is scattered within about 15 cm⁻¹ of those. Their longitudinal and oblique waves scatter at other frequencies, and are left out of the lines, the total and the shares.", "Stability away from Γ wasn't calculated.", "The remaining notes are on the crystal's structure and ground state.", "The gap in r²SCAN is typically 20 to 30% too narrow, by our tests."], "caution": "Some of these results are doubtful; see the notes after them.", "values": {"lines_allowed_by_symmetry": 51, "strongest_line_cm-1": 615, "strongest_line_percent_of_area": 19, "strongest_line_efficiency_1e-9_per_cm_per_sr": 37, "total_efficiency_1e-9_per_cm_per_sr": 190, "lines": [{"frequency_cm-1": 71, "symmetry": "A1", "area_percent_of_strongest": 42, "kinetic_energy_and_motion": "Lu 56%, Ba 31%"}, {"frequency_cm-1": 72, "symmetry": "B1", "area_percent_of_strongest": 5, "kinetic_energy_and_motion": "Ba 95%"}, {"frequency_cm-1": 72, "symmetry": "A2", "area_percent_of_strongest": 4, "kinetic_energy_and_motion": "Ba 83%"}, {"frequency_cm-1": 76, "symmetry": "B2", "area_percent_of_strongest": "<1", "kinetic_energy_and_motion": "Ba 85%"}, {"frequency_cm-1": 85, "symmetry": "B2", "area_percent_of_strongest": 1, "kinetic_energy_and_motion": "Lu 52%, Ba 42%"}, {"frequency_cm-1": 88, "symmetry": "A1", "area_percent_of_strongest": 16, "kinetic_energy_and_motion": "Ba 49%, Lu 38%"}, {"frequency_cm-1": 90, "symmetry": "B1", "area_percent_of_strongest": 4, "kinetic_energy_and_motion": "Ba 74%, Lu 26%"}, {"frequency_cm-1": 91, "symmetry": "A2", "area_percent_of_strongest": "<1", "kinetic_energy_and_motion": "Ba 99%"}, {"frequency_cm-1": 105, "symmetry": "B2", "area_percent_of_strongest": 6, "kinetic_energy_and_motion": "Lu 48%, Ba 46%"}, {"frequency_cm-1": 112, "symmetry": "B2", "area_percent_of_strongest": 1, "kinetic_energy_and_motion": "Lu 77%, Ba 21%"}, {"frequency_cm-1": 114, "symmetry": "A1", "area_percent_of_strongest": 3, "kinetic_energy_and_motion": "Lu 49%, Ba 31%, O 19%"}, {"frequency_cm-1": 114, "symmetry": "B1", "area_percent_of_strongest": 1, "kinetic_energy_and_motion": "Lu 56%, Ba 42%"}, {"frequency_cm-1": 121, "symmetry": "A2", "area_percent_of_strongest": "<1", "kinetic_energy_and_motion": "Ba 92%"}, {"frequency_cm-1": 125, "symmetry": "B2", "area_percent_of_strongest": 2, "kinetic_energy_and_motion": "Lu 52%, O 37%"}, {"frequency_cm-1": 134, "symmetry": "A2", "area_percent_of_strongest": "<1", "kinetic_energy_and_motion": "Lu 88%"}, {"frequency_cm-1": 134, "symmetry": "A1", "area_percent_of_strongest": 56, "kinetic_energy_and_motion": "Ba 61%, Lu 28%"}, {"frequency_cm-1": 138, "symmetry": "B2", "area_percent_of_strongest": 2, "kinetic_energy_and_motion": "Ba 47%, Lu 47%"}, {"frequency_cm-1": 139, "symmetry": "B1", "area_percent_of_strongest": 3, "kinetic_energy_and_motion": "Lu 70%, Ba 18%"}, {"frequency_cm-1": 151, "symmetry": "A1", "area_percent_of_strongest": 40, "kinetic_energy_and_motion": "Ba 79%, Lu 18%"}, {"frequency_cm-1": 153, "symmetry": "A2", "area_percent_of_strongest": "<1", "kinetic_energy_and_motion": "Lu 48%, O 48%"}, {"frequency_cm-1": 154, "symmetry": "B1", "area_percent_of_strongest": 7, "kinetic_energy_and_motion": "O 96%"}, {"frequency_cm-1": 185, "symmetry": "B1", "area_percent_of_strongest": 2, "kinetic_energy_and_motion": "O 83%"}, {"frequency_cm-1": 189, "symmetry": "A1", "area_percent_of_strongest": 3, "kinetic_energy_and_motion": "O 72%, Lu 22%"}, {"frequency_cm-1": 192, "symmetry": "B1", "area_percent_of_strongest": 4, "kinetic_energy_and_motion": "Lu 55%, O 23%, Ba 22%"}, {"frequency_cm-1": 196, "symmetry": "B2", "area_percent_of_strongest": 17, "kinetic_energy_and_motion": "O 57%, Lu 36%"}, {"frequency_cm-1": 217, "symmetry": "A2", "area_percent_of_strongest": "<1", "kinetic_energy_and_motion": "O 64%, Lu 29%"}, {"frequency_cm-1": 223, "symmetry": "A1", "area_percent_of_strongest": 3, "kinetic_energy_and_motion": "O 90%"}, {"frequency_cm-1": 229, "symmetry": "B2", "area_percent_of_strongest": 1, "kinetic_energy_and_motion": "O 87%"}, {"frequency_cm-1": 240, "symmetry": "A2", "area_percent_of_strongest": "<1", "kinetic_energy_and_motion": "O 85%"}, {"frequency_cm-1": 248, "symmetry": "A1", "area_percent_of_strongest": 14, "kinetic_energy_and_motion": "O 95%"}, {"frequency_cm-1": 259, "symmetry": "A2", "area_percent_of_strongest": 1, "kinetic_energy_and_motion": "O 96%"}, {"frequency_cm-1": 261, "symmetry": "B1", "area_percent_of_strongest": 4, "kinetic_energy_and_motion": "O 90%"}, {"frequency_cm-1": 264, "symmetry": "B2", "area_percent_of_strongest": 1, "kinetic_energy_and_motion": "O 98%"}, {"frequency_cm-1": 268, "symmetry": "B1", "area_percent_of_strongest": 2, "kinetic_energy_and_motion": "O 90%"}, {"frequency_cm-1": 296, "symmetry": "B2", "area_percent_of_strongest": 3, "kinetic_energy_and_motion": "O 96%"}, {"frequency_cm-1": 304, "symmetry": "A2", "area_percent_of_strongest": 39, "kinetic_energy_and_motion": "O 98%"}, {"frequency_cm-1": 315, "symmetry": "A1", "area_percent_of_strongest": 39, "kinetic_energy_and_motion": "O 84%, Lu 15%"}, {"frequency_cm-1": 332, "symmetry": "A1", "area_percent_of_strongest": 40, "kinetic_energy_and_motion": "O 99%"}, {"frequency_cm-1": 345, "symmetry": "B1", "area_percent_of_strongest": 4, "kinetic_energy_and_motion": "O 97%"}, {"frequency_cm-1": 367, "symmetry": "B2", "area_percent_of_strongest": 12, "kinetic_energy_and_motion": "O 90%"}, {"frequency_cm-1": 402, "symmetry": "A2", "area_percent_of_strongest": 2, "kinetic_energy_and_motion": "O 100%"}, {"frequency_cm-1": 436, "symmetry": "A1", "area_percent_of_strongest": "<1", "kinetic_energy_and_motion": "O 98%; stretches Lu–O"}, {"frequency_cm-1": 451, "symmetry": "B2", "area_percent_of_strongest": "<1", "kinetic_energy_and_motion": "O 98%; stretches Lu–O"}, {"frequency_cm-1": 492, "symmetry": "B1", "area_percent_of_strongest": 2, "kinetic_energy_and_motion": "O 100%; stretches Lu–O"}, {"frequency_cm-1": 494, "symmetry": "A2", "area_percent_of_strongest": 20, "kinetic_energy_and_motion": "O 93%; stretches Lu–O"}, {"frequency_cm-1": 514, "symmetry": "B1", "area_percent_of_strongest": 2, "kinetic_energy_and_motion": "O 91%; stretches Lu–O"}, {"frequency_cm-1": 514, "symmetry": "B2", "area_percent_of_strongest": 1, "kinetic_energy_and_motion": "O 94%; stretches Lu–O"}, {"frequency_cm-1": 539, "symmetry": "A1", "area_percent_of_strongest": 8, "kinetic_energy_and_motion": "O 94%; stretches Lu–O"}, {"frequency_cm-1": 615, "symmetry": "A1", "area_percent_of_strongest": 100, "kinetic_energy_and_motion": "O 98%; stretches Lu–O"}, {"frequency_cm-1": 653, "symmetry": "B2", "area_percent_of_strongest": "<1", "kinetic_energy_and_motion": "O 99%; stretches Lu–O"}, {"frequency_cm-1": 654, "symmetry": "A2", "area_percent_of_strongest": "<1", "kinetic_energy_and_motion": "O 99%; stretches Lu–O"}], "optical_modes_by_where_symmetry_allows_them": {"Raman": "12A2", "Raman and infrared": "13A1 + 12B1 + 14B2"}, "mean_electronic_permittivity": 3.79}, "structure": {"cell": {"a": 16.55, "b": 6.312, "c": 6.132}, "sites": [["Ba", "8c", 0.1071, 0.0222, 0], ["Lu", "4a", 0, 0, 0.4933], ["Lu", "4b", 0.25, 0.5691, 0.0316], ["O", "4b", 0.25, 0.6412, 0.3651], ["O", "8c", 0.0113, 0.7456, 0.2461], ["O", "8c", 0.1373, 0.0642, 0.4721]], "relaxed_in": "r²SCAN", "starting_structure": "a calculated one from the Open Quantum Materials Database"}, "ground_state": {"method": "r²SCAN", "program": "dft", "energy_above_hull_meV_per_atom": 36, "magnetic_order": "none"}, "notes_on_the_results": {"notes": ["In the vibration at 615 cm⁻¹, with the largest move of an atom taken as 0.1 Å, the first-order changes of length include −0.08 to +0.10 Å for Lu–O (2.08 to 2.31 Å long, and changing most at 2.08) and −0.05 to +0.01 Å for Ba–O (2.66 to 2.95 Å long, and changing most at 2.66).", "With a least direct gap of only 2.61 eV in r²SCAN, the Raman strengths are rough, and in our test a gap of 1.2 eV gave ZnO the wrong strongest line. They grow fast as a gap narrows, so any error in the gap shows in them, and a laser of 2.33 eV that is near the real gap, or above it, gives other strengths, by resonance.", "The remaining notes are on the crystal's structure and ground state.", "Another structure of this formula, one built by analogy in space group Pbam, lies 6 meV per atom below the crystal."]}, "run_times": {"this_property": ["r²SCAN DFPT Γ-point phonons, permittivity and Born charges with their ground state (18 atoms, 72 k-points, further k-points of its own for the field's response): 98 s on 16 vCPUs (AMD EPYC).", "r²SCAN DFPT Raman tensors and χ⁽²⁾ with their ground state (18 atoms, 4×4×4 k-mesh, further k-points of its own for the field's response): 1.7 min on 16 vCPUs (AMD EPYC).", "Together these used 53 vCPU-minutes."]}}